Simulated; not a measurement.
{"formula": "Y13In2", "space_group": "P-1", "property": "relaxed structure and formation energy", "method": {"name": "r²SCAN", "program": "dft", "known_error": "On alloys and other crystals with few anions or none in our tests, it missed measured formation enthalpies by 0.05 eV per atom and volumes by 1.5% on average. Its competing phases and elements may have used any of our builds. Put on one zero, their energies agreed within 0.13 meV per atom in nine of ten, but about one magnetic run in fifty ended in another state."}, "notes": ["A learned potential took the relaxation's first steps, and DFT finished it. No distortion of lower symmetry was looked for, except any that an order of spins or orbitals brings, so the crystal may be unstable against one.", "The hull is built from a list of measured and predicted phases of these elements, in the same method. Most of those were relaxed by a learned potential and then loosely by DFT, which in a few left the potential's cell as it was.", "In our tests the cohesive energies of 22 transition metals missed by 0.4 eV per atom on average, and a compound carries its elements' errors in proportion.", "The states at the Fermi level are averaged over about 0.1 eV.", "A label such as Y1 counts that element's sites, in the structure's order.", "The formation energy is relative to hcp Y (ferromagnetic in r²SCAN, unlike the real metal; the moments lower that metal by about 40 meV per Y atom) and tetragonal In.", "Our list of phases has no other structure of this formula, so none was compared.", "r²SCAN can give a metal moments that are too large, or that the real one lacks, and can choose the wrong order."], "caution": "Some of these results are doubtful; see the notes after them.", "values": {"formation_energy_eV_per_atom": -0.144, "energy_above_hull_meV_per_atom": 54, "cohesive_energy_eV_per_atom": 4.04, "band_gap_eV": 0.0, "states_at_fermi_level_per_eV_per_atom": 0.81, "unenhanced_sommerfeld_coefficient_mJ_per_K2_per_mol_of_atoms": 1.9, "density_g_per_cm3": 4.85, "volume_Å3_per_atom": 31.6, "magnetic_order": "antiferromagnetic", "kind_of_order_is_decided_in_this_method": false, "net_moment_μB_per_formula_unit": 0.0, "dimensions_of_bonding": 3, "is_polar": false, "nearest_neighbours_Å": {"Y–In": 3.17, "Y–Y": 3.32}, "neighbours": {"Y1": "2 In at 3.24 Å and 6 Y (2 at 3.32, 2 at 3.46 and 2 at 3.59 Å)", "Y2": "2 In at 3.18 and 3.26 Å and 9 Y at 3.46 to 3.79 Å", "Y3": "11 Y at 3.32 to 3.72 Å and 1 In at 3.79 Å", "Y4": "2 In at 3.17 and 3.29 Å and 10 Y at 3.47 to 3.83 Å", "Y5": "12 Y at 3.45 to 4.13 Å and 1 In at 4.15 Å", "Y6": "2 In at 3.36 and 3.46 Å and 11 Y at 3.48 to 3.83 Å", "Y7": "1 In at 3.17 Å and 12 Y at 3.53 to 4.13 Å", "In": "9 Y at 3.17 to 3.79 Å"}, "lowest_mixture_of_other_formulas": [{"formula": "Y", "share_of_atoms": 0.6}, {"formula": "Y2In", "space_group": "P6_3/mmc", "share_of_atoms": 0.4, "formation_energy_eV_per_atom": -0.495, "structure_is_from": "the Materials Project"}], "energy_above_that_mixture_meV_per_atom": 54}, "structure": {"cell": {"a": 6.775, "b": 8.631, "c": 9.027, "alpha": 66.33, "beta": 79.07, "gamma": 82.95}, "sites": [["Y", "1a", 0, 0, 0], ["Y", "2i", 0.1192, 0.4841, 0.735], ["Y", "2i", 0.2022, 0.2263, 0.1507], ["Y", "2i", 0.253, 0.9426, 0.5768], ["Y", "2i", 0.305, 0.6575, 0.9707], ["Y", "2i", 0.3638, 0.4127, 0.3909], ["Y", "2i", 0.4891, 0.1472, 0.7912], ["In", "2i", 0.0591, 0.7702, 0.3756]], "relaxed_in": "r²SCAN", "before_relaxation": {"source": "a calculated one from the Alexandria database", "space_group": "P-1", "cell": {"a": 6.751, "b": 8.593, "c": 8.956, "alpha": 66.55, "beta": 78.99, "gamma": 82.64}, "sites": [["Y", "1a", 0, 0, 0], ["Y", "2i", 0.1201, 0.4832, 0.7365], ["Y", "2i", 0.1986, 0.2265, 0.153], ["Y", "2i", 0.254, 0.9404, 0.5797], ["Y", "2i", 0.3066, 0.6561, 0.9742], ["Y", "2i", 0.366, 0.4116, 0.3909], ["Y", "2i", 0.4884, 0.1454, 0.7937], ["In", "2i", 0.0608, 0.7689, 0.377]]}}, "notes_on_the_results": {"notes": ["The relaxed crystal is itself among the listed phases, one from Alexandria.", "The magnetic order is undecided, since the lowest states are too close to rank with confidence."]}, "run_times": {"relaxation_and_ground_state": ["The learned potential PET-MAD, first guess at the structure, which DFT may not use (15 atoms): 10 s on 4 vCPUs (Intel Xeon).", "r²SCAN single point, 49 runs: from 9 s (15 atoms, 72 k-points, light settings) to 5.0 min (30 atoms, 48 k-points, spin-polarised, light settings) on 16 vCPUs (AMD EPYC), summing to 73 min.", "r²SCAN relaxation, 5 runs (spin-polarised): from 87 s (15 atoms, 96 k-points, 5 steps) to 4.0 min (15 atoms, 96 k-points, 4 steps) on 16 vCPUs (AMD EPYC), summing to 16 min.", "r²SCAN single point with band energies (30 atoms, 108 k-points, bands at 152 k-points, spin-polarised): 5.8 min on 16 vCPUs (AMD EPYC).", "Together these used 25 vCPU-hours."]}}